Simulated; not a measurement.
{"formula": "Ba2SrTi3O9", "space_group": "Cmm2", "property": "spin–orbit splittings at the band edges", "method": {"name": "r²SCAN with spin–orbit coupling", "program": "dft", "known_error": "In our tests on 11 semiconductors with no atom heavier than tellurium, r²SCAN's split-off energies were typically 5% under the measured ones (in Carrier and Wei, arXiv:cond-mat/0403409), while its gaps are usually too narrow, and its spin splittings have had only one test against measurement (Sakano et al., arXiv:1205.3005)."}, "notes": ["The bands, and so the gap, were made self-consistent with spin–orbit coupling, with no atom moved.", "Coordinates of k are in the reciprocal axes of the conventional cell.", "The remaining notes are on the crystal's structure and ground state.", "The gap in r²SCAN is typically 20 to 30% too narrow, by our tests."], "values": {"r²SCAN_gap_without_the_coupling_eV": 2.24, "r²SCAN_gap_with_the_coupling_eV": 2.24, "valence_top_at": "zone-boundary point k = (0, 1, 0.5)", "conduction_bottom_at": "Γ", "valence_spin_splitting_meV": 0, "valence_spin_splitting_coefficient_α_eV_Å": "under 0.05", "conduction_spin_splitting_meV": 0, "conduction_spin_splitting_coefficient_α_eV_Å": "under 0.05"}, "structure": {"cell": {"a": 5.593, "b": 16.755, "c": 4.038}, "sites": [["Ba", "4e", 0, 0.333, 0], ["Sr", "2a", 0, 0, 0.0118], ["Ti", "2b", 0, 0.5, 0.5161], ["Ti", "4e", 0, 0.1647, 0.5159], ["O", "2b", 0, 0.5, 0.971], ["O", "4c", 0.25, 0.25, 0.4844], ["O", "4e", 0, 0.1629, 0.9717], ["O", "8f", 0.2469, 0.0817, 0.4788]], "relaxed_in": "r²SCAN", "starting_structure": "a calculated one from the Materials Project"}, "ground_state": {"method": "r²SCAN", "program": "dft", "energy_above_hull_meV_per_atom": 6, "magnetic_order": "none"}, "notes_on_the_results": {"notes": ["Without the coupling, the valence edge at the zone-boundary point k = (0, 1, 0.5) has three levels within 223 meV. With it, the second pair of levels there lies 214 meV lower than the first, and the third 228 meV lower. The closest fit to one threefold level has a split-off energy of 17 meV. That doesn't count as a value, since unrelated levels can fit so small an energy by chance.", "Without the coupling, the conduction edge isn't a threefold level that lies clear of the other bands, so it gets no split-off energy.", "Spins at the valence edge: the band's two branches lie within 1 meV of each other. Near the zone-boundary point k = (0, 1, 0.5) they have no splitting that is linear in k, or one with a coefficient under 0.05 eV Å. The fit gives about 0.005, which is too small to be resolved here.", "Spins at the conduction edge: the band's two branches lie within 1 meV of each other. Near Γ they have no splitting that is linear in k, or one with a coefficient under 0.05 eV Å. The fit gives about 0.010, which is too small to be resolved here."]}, "run_times": {"this_property": ["r²SCAN+SOC single point with band energies (15 atoms, 48 k-points, with a search for the band edges over many further k-points): 43 s on 16 vCPUs (AMD EPYC)."]}}